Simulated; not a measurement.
{"formula": "Ba3Ag2Zn9", "space_group": "Immm", "property": "orbital make-up of the electronic states", "method": {"name": "r²SCAN, with Löwdin's projections of the states", "program": "our DFT code", "known_error": "In our tests on 61 crystals, our DFT code and VASP agreed within 0.05 eV on a centre and 1 point on a share nine times in ten, but another choice of orbitals often changes a share by 10 to 60% of itself, and typically moves a centre by 0.1 eV, or by 0.3 for an early metal's d and 0.7 for a metal's p."}, "notes": ["Our DFT code projects the states on free atoms' orbitals, made orthogonal by Löwdin's method, and our own script averages over energy, so counts and shares are approximate.", "A shell's centre is the mean energy of the middle 80% of its filled states, over all its element's atoms, and its marks are the means around their 10% and 90% points. Its count includes its share of the bonds, so a formally empty shell has one too.", "In our tests against measurement (in arXiv:1505.05245 and arXiv:2007.11150), r²SCAN put the d states of Zn and Cd 1.6 to 3.2 eV too high.", "Energies are from the Fermi level, and states are counted down to −12 eV, or −17 for Ba 5p and Zn 3d. A shell may have gaps between its marks, so its centre is a mean and needn't be a level. Weight in a distant band can pull a mark far out, and the centre too.", "Densities of states are of both spins, and are converged to about 5%, except beside narrow peaks and in dips. Those at the Fermi level are averaged over about 0.1 eV, so beside a steep edge they take in its tail.", "The empty d shell of Ba is projected on for the shares, and not for the counts.", "The d shell of Ba is wide enough to take in part of the neighbours' states, so its weight at the Fermi level can be too high.", "These states are calculated without spin–orbit coupling, which would split Ba 5p."], "caution": "Some of these results are doubtful; see the notes after them.", "structure": {"cell": {"a": 4.544, "b": 11.173, "c": 12.842}, "sites": [["Ba", "2a", 0, 0, 0], ["Ba", "4i", 0, 0, 0.3039], ["Ag", "4h", 0, 0.2508, 0.5], ["Zn", "2d", 0.5, 0, 0.5], ["Zn", "8l", 0, 0.2922, 0.1037], ["Zn", "8l", 0, 0.301, 0.3025]], "relaxed_in": "r²SCAN", "starting_structure": "a guess, made by putting other elements into a known structure and scaling its cell"}, "values": {"filled_shells": {"Ba 5p": {"electrons_per_atom": 6.0, "centre_eV": -14.07, "lower_mark_eV": -14.6, "upper_mark_eV": -13.8}, "Ag 4d": {"electrons_per_atom": 9.9, "centre_eV": -5.12, "lower_mark_eV": -6.3, "upper_mark_eV": -4.5}, "Zn 3d": {"electrons_per_atom": 10.0, "centre_eV": -7.42, "lower_mark_eV": -7.9, "upper_mark_eV": -7.0}}, "states_at_the_fermi_level_per_eV_per_atom": 0.57, "mean_states_per_eV_per_atom_in_ranges_from_the_fermi_level": {"−1.5 to 0 eV": 0.41, "−0.3 to 0 eV": 0.57, "0 to 0.3 eV": 0.53, "0 to 1.5 eV": 0.48}, "shares_at_the_fermi_level_percent": {"Ba 5d": 41, "Ag 4d": 1, "Zn 3d": 1, "the rest": 57}, "states_at_the_fermi_level_per_eV_per_atom_of_its_element": {"Ba 5d": 1.09, "Ag 4d": 0.042, "Zn 3d": 0.007}}, "ground_state": {"method": "r²SCAN", "program": "our DFT code", "energy_above_hull_meV_per_atom": 101, "magnetic_order": "none"}, "notes_on_the_results": {"notes": ["Within 1.5 eV of the Fermi level the density of states, per eV and atom and averaged over about 0.1 eV, is highest (0.59) at +1.05 eV. Within 1.5 eV of the Fermi level it is lowest (0.24) at the lower end of that range.", "The rest of the states lies in shells that aren't named, such as most elements' outer s, or in no orbital, as between the atoms. At the Fermi level it is so large that the named shells are a poor description. Most metals' empty p shells aren't projected on, so their neighbours' counts and shares take in part of that weight.", "The remaining notes are on the crystal's structure and ground state.", "The crystal's relaxation moved far from the starting structure."]}, "run_times": {"this_property": ["Our DFT code, r²SCAN single point with density of states, 2 runs (14 atoms, 9×9×9 k-mesh, 16×16×16 k-mesh for the density of states): 2.2 to 4.5 min each on 16 vCPUs.", "Of these, the runs added for the analysis of the shells (methods run: r²SCAN) used 72 vCPU-minutes.", "Of these, the runs added for the analysis of the Fermi level (methods run: r²SCAN) used 35 vCPU-minutes.", "A calculation may also rest on runs that weren't added for it."]}}